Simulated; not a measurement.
{"step": "cyclo[C(CH3)(SiH)CHCHCHCH]* → cyclo[C(CH3)(Si)CHCHCHCH]* + H*", "face": "HfSi(210)", "about": "Part of a network of reactions for the thermal atomic layer deposition of HfSi on itself. The slab was cut from the crystal at rev-vdW-DF2's lattice (a = 6.878, b = 3.778, c = 5.234 Å), and is 6.0 Å thick, with its lowest 42% of atoms held and Si outermost. In rev-vdW-DF2 it had the lowest surface energy of 39 endings of 9 low-index faces that aren't polar, each in its smallest cell, at chemical potentials midway between those of the film's equilibria with its two neighbouring solids. In rev-vdW-DF2's tests of this slab with Cl, CO and an adatom, a finer k-mesh than the energies' moved an energy of adsorption by up to 0.004 eV (0.2%), a wider cell (where the site was the same) by 0.009 eV (0.5%), and more held layers by 0.07 eV (4.1%), where the percentages are of those energies' mean size.", "method": "Plane-wave PAW DFT in our DFT code. rev-vdW-DF2 made the structures and vibrations, from starts that learned potentials proposed, and r²SCAN+rVV10, optB88-vdW and RPBE are single points on those structures. optB88-vdW is close kin to rev-vdW-DF2, so their agreement shows little, and RPBE has no dispersion, so it binds large fragments too weakly. A star marks what is adsorbed. Each fragment is alone in its cell on a clean face, where a film that grows is crowded and rough. Energies are electronic, with no zero-point energy unless they say so. The slab is Hf24Si24, with its lowest 20 atoms held, in a cell of 1.07 nm² by 25 Å, with a dipole correction. Its k-mesh is 2×2 shifted for structures and 3×3 for energies, which are extrapolated from a Gaussian smearing of 0.2 eV. Each energy had a search for lower electronic states. rev-vdW-DF2's also tested for a magnet, and the other methods have spin only where it found one. Wavenumbers are with the slab held still, so by the reduced mass the stretch of a bond to one of its atoms is too low, by up to about half where that atom is much the lighter. Reactants and products are each at their lowest found, and apart, from runs that aren't among those timed here. Atoms count as bonded within 1.22 times the sum of their covalent radii plus 0.1 Å, and hollows of different stacking aren't told apart.", "search": "The learned potential PET-MAD began 18 scans and 40 guesses with the bonds half made, and refined the lowest, which it also tried at 24 other places. Another learned potential climbed from 32 copies of the lowest tops. DFT tried 4 of the lowest paths, and a lower one may exist. Moves between sites and conformers are taken to be faster than the step. One calculator jumped between all these structures, which is the likely cause of any warning on its trajectory's energy.", "known_errors": ["Against 15 barriers of small molecules on Ru, Rh, Ir and NiAl, derived from measurements (three are those of functionals that match molecular beams, one of them RPBE), the mean absolute error was 0.41 eV (46% of the mean size) in rev-vdW-DF2, 0.50 (55%) in r²SCAN+rVV10, 0.35 (39%) in optB88-vdW and 0.16 (18%) in RPBE. On average rev-vdW-DF2 put the 7 from the gas 0.56 eV (77%) too low, the 5 splittings on the surface 0.29 eV (31%) too low and the 3 recombinations 0.28 eV (22%) too high. In rev-vdW-DF2, 29 differences between them of over 0.2 eV (0.87 on average) were 58% off, and 86% had the right sign. So rev-vdW-DF2 missed our pass mark (0.2 eV and 25%, with differences under 50% off and 85% right in sign). RPBE met it. Trends between faces are barely tested. No measured case had a halogen, a precursor or a large ligand, or was on Mo or a silicide.", "A random 162 steps were searched again on PET-MAD alone, about three times as hard and from another seed. In rev-vdW-DF2 its top was over 0.1 eV lower (about 14% of a typical barrier) in 24, and that much higher in 11. Only 10 of the lower ones were converged saddles that lead to the products, and those were at most 0.5 eV lower.", "As a test of the program alone, VASP made r²SCAN+rVV10 single points on the same structures for 1099 steps of smaller fragments without spin. Its barriers differed from our DFT code's by a mean 0.004 eV (0.6% of their mean size), and by at most 0.03."], "outcome": "The top is a saddle that was converged on DFT's forces, with a negative curvature along its mode. DFT relaxations from its two sides gave the structures before and after it. Those could stop at 0.05 eV/Å, so either may be a shelf and no true minimum.", "top_above_the_reactants_eV": {"rev-vdW-DF2": 0.58, "r²SCAN+rVV10": 0.66, "optB88-vdW": 0.63, "RPBE": 0.64, "range": "0.08 eV, 13% of their mean size (0.08 eV without RPBE)"}, "reaction_energy_eV": {"rev-vdW-DF2": 0.25, "r²SCAN+rVV10": 0.31, "optB88-vdW": 0.34, "RPBE": 0.34, "range": "0.09 eV, 29% of their mean size (0.09 eV without RPBE)", "signs": "agree"}, "rates": {"about": "By transition-state theory, at kT/h over the highest in free energy of the top and the two sides, with no tunnelling, diffusion or count of equivalent paths. Where two fragments meet, a constant is per site, and is to be multiplied by both coverages. The adsorbate's atoms vibrate harmonically on a rigid slab, with imaginary modes and those under 50 cm⁻¹ raised to that, which understates the entropy of what is loosely bound.", "°C": [200, 300, 400], "forward": {"rev-vdW-DF2_zero_point_change_to_the_top_eV": -0.08, "rev-vdW-DF2_prefactor_over_the_top_at_300_°C_per_s": "2.1e+13", "log10_rate_constant_per_s": {"rev-vdW-DF2": [7.9, 8.9, 9.6], "r²SCAN+rVV10": [7.2, 8.3, 9.1], "optB88-vdW": [7.4, 8.5, 9.3], "RPBE": [7.3, 8.4, 9.2], "range": [0.7, 0.6, 0.5], "range_without_RPBE": [0.7, 0.6, 0.5]}}, "backward": {"rev-vdW-DF2_zero_point_change_to_the_top_eV": -0.06, "rev-vdW-DF2_prefactor_over_the_top_at_300_°C_per_s": "1.4e+13", "log10_rate_constant_per_s": {"rev-vdW-DF2": [10.1, 10.7, 11.1], "r²SCAN+rVV10": [10.0, 10.6, 11.0], "optB88-vdW": [10.6, 11.1, 11.4], "RPBE": [10.4, 10.9, 11.3], "range": [0.6, 0.5, 0.4], "range_without_RPBE": [0.6, 0.5, 0.4]}}}, "in_rev-vdW-DF2": {"apart": {"cyclo[C(CH3)(SiH)CHCHCHCH]*": "Si to 2 Hf and 1 Si; H to 1 Hf; C to 1 Hf (×2)", "cyclo[C(CH3)(Si)CHCHCHCH]*": "Si to 3 Hf and 1 Si; C to 1 Hf (×2)", "H*": "H to 2 Hf"}, "along_the_path": {"before": {"eV_against_the_top_on_the_structures_mesh": -0.44, "parting_Si6–H7_Å": 1.6, "bonded": "Si to 2 Hf and 1 Si; H to 1 Hf; C to 1 Hf"}, "top": {"eV_against_the_top_on_the_structures_mesh": 0.0, "parting_Si6–H7_Å": 2.21, "bonded": "Si to 2 Hf and 1 Si; H to 2 Hf; C to 1 Hf"}, "after": {"eV_against_the_top_on_the_structures_mesh": -0.04, "parting_Si6–H7_Å": 2.67, "bonded": "Si to 2 Hf and 1 Si; H to 2 Hf; C to 1 Hf"}}, "at_the_top": {"bonds_to_the_slab_Å": {"Si6–Si(s)": [2.39], "Si6–Hf(s)": [2.65, 2.71], "H7–Hf(s)": [2.0, 2.34], "C12–Hf(s)": [2.63]}, "own_bonds_Å": {"C1–C5": 1.53, "C5–Si6": 2.02, "C5–C8": 1.48, "C8–C10": 1.37, "C10–C12": 1.45, "C5–C14": 1.48, "C12–C14": 1.39}, "bader_charge_e": -0.79, "bader_charges_e": {"C1": 0.04, "C5": -0.47, "Si6": 0.29, "C8": -0.06, "C10": -0.04, "C12": -0.21, "C14": -0.08}, "work_function_eV": {"clean": 4.4, "with_it": 3.99}, "d_band_centre_of_the_bonded_atoms_when_clean_eV": 1.39, "largest_move_of_a_slab_atom_Å": 0.17, "wavenumbers_cm-1": "617i 51 60 74 121 146 174 188 228 238 273 314 400 548 561 574 686 720 742 803 845 863 892 945 993 1025 1037 1062 1157 1191 1238 1265 1348 1362 1409 1437 1447 1488 2936 3000 3016 3023 3110 3118 3130", "structure_Å": "C1 0.00 0.00 4.06; H2 0.12 -1.03 3.70; H3 -1.04 0.13 4.37; H4 0.65 0.14 4.93; C5 0.37 1.01 2.96; Si6 -0.89 0.63 1.42; H7 -0.17 -1.36 0.78; C8 0.18 2.46 3.21; H9 -0.75 2.89 3.59; C10 1.30 3.14 2.83; H11 1.43 4.22 2.86; C12 2.29 2.19 2.35; H13 3.35 2.42 2.17; C14 1.75 0.92 2.43; H15 2.27 -0.02 2.25; Hf(s) 0.28 -0.28 -0.85; Hf(s) -2.75 1.21 -0.38; Si(s) -0.34 2.36 -0.14; Hf(s) -0.34 -3.38 -0.40; Hf(s) 2.41 2.33 -0.27"}}, "run_times": ["a search for a fragment's poses with the learned potential PET-MAD (63 atoms): 715 s on 16 vCPUs (Intel Xeon).", "a search for a step's saddles with the learned potential PET-MAD (63 atoms): 466 s on 16 vCPUs (AMD EPYC).", "rev-vdW-DF2 search for a saddle and its ends in our DFT code, with the learned potential PET-MAD choosing the steps, 2 runs (63 atoms): 342 to 571 s each on 16 vCPUs (AMD EPYC, Intel Xeon).", "rev-vdW-DF2 relaxation of a slab in our DFT code (48 atoms): 69 s on 16 vCPUs (Intel Xeon).", "rev-vdW-DF2 single point on a slab in our DFT code, with a search for lower electronic states, 3 runs (48 to 63 atoms): 46 to 1,252 s each on 16 vCPUs (AMD EPYC, Intel Xeon).", "r²SCAN+rVV10 single point on a slab in our DFT code, with a search for lower electronic states, 2 runs (48 to 63 atoms): 94 to 177 s each on 16 vCPUs (AMD EPYC, Intel Xeon).", "optB88-vdW single point on a slab in our DFT code, with a search for lower electronic states, 2 runs (48 to 63 atoms): 55 to 68 s each on 16 vCPUs (Intel Xeon).", "RPBE single point on a slab in our DFT code, with a search for lower electronic states, 2 runs (48 to 63 atoms): 33 to 50 s each on 16 vCPUs (AMD EPYC).", "searches for saddles and their ends with a learned potential, and not DFT (63 atoms): 24 s on one shared H100.", "rev-vdW-DF2 force constants of an adsorbate by finite differences in our DFT code, 3 runs (63 atoms): 416 to 499 s each on 16 vCPUs (AMD EPYC, Intel Xeon)."]}